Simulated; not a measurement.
{"formula": "Y4RuIn", "space_group": "F-43m", "property": "Mössbauer parameters", "of": {"nucleus": "99Ru"}, "method": {"name": "r²SCAN", "program": "dft", "known_error": "In our tests its isomer shifts missed 11 measured ones by 0.06 mm/s on average, of a range of 1.9."}, "notes": ["The parameters are for atoms at rest. Velocities are for the γ ray of 89.4 keV. The coupling is eQVzz, for the excited level's tabulated quadrupole moment Q of +231 mb (Stone, IAEA, INDC(NDS)-0833, 2021).", "The isomer shift is against Ru metal, from the density at the nucleus by a straight line that is fitted to the measured shifts of 11 sites. Four of those are complex ions, which we calculated in salts of our own choice. We haven't compared this nucleus's calculated couplings with measured ones.", "Spin–orbit coupling is left out, which can move the gradients at and beside In. In our tests it moved some heavy elements' by next to nothing, and Bi's in Bi₂Se₃ by over half."], "structure": {"cell": {"a": 13.652}, "sites": [["Y", "16e", 0.0978, 0.0978, 0.0978], ["Y", "24f", 0.3084, 0, 0], ["Y", "24g", 0.5579, 0.25, 0.25], ["Ru", "16e", 0.8885, 0.8885, 0.8885], ["In", "16e", 0.3324, 0.3324, 0.3324]], "relaxed_in": "r²SCAN", "starting_structure": "a calculated one from the Alexandria database"}, "values": {"sites": {"Ru": {"isomer_shift_mm_per_s": 0.2, "quadrupole_coupling_mm_per_s": 0.52, "Vzz_1e21_V_per_m2": 6.74, "asymmetry": 0, "Vzz_axis": "along ⟨111⟩"}}}, "ground_state": {"method": "r²SCAN", "program": "dft", "energy_above_hull_meV_per_atom": 6, "magnetic_order": "none"}, "notes_on_the_results": {"notes": ["By Löwdin's projections, Ru's d orbitals hold 7.65 electrons, and dxy + dx²−y² − (dxz + dyz)/2 − dz² is −0.04, with z along the axis of Vzz. These counts move charge from anions to cations, so they compare only between sites with like neighbours, and to about 0.03 electron. A positive imbalance makes Vzz more positive, but uneven p orbitals, which aren't counted, often outweigh it."]}, "run_times": {"this_property": ["r²SCAN single point with electric field gradients (24 atoms, 7×7×7 k-mesh): 15 s on 16 vCPUs (AMD EPYC).", "r²SCAN single point with electric field gradients (24 atoms, 5×5×5 k-mesh): 51 s on 4 vCPUs (Intel Xeon).", "r²SCAN single point (24 atoms, 5×5×5 k-mesh): 79 s on 4 vCPUs (Intel Xeon).", "Together these used 13 vCPU-minutes."]}}